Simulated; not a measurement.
{"formula": "CsBr", "space_group": "Pm-3m", "property": "the elastic constants, and the bulk, shear and Young's moduli, in a hybrid", "method": {"name": "small strains in a hybrid, starting from the crystal as relaxed in r²SCAN0", "program": "dft", "run_in": "r²SCAN0", "as_run": ["The DFT code strained the relaxed crystal in r²SCAN0. Its stresses are corrected for a coarse k-mesh by runs of r²SCAN."], "in_general": "The crystal is strained slightly along each independent direction, in the hybrid that relaxed it and its own magnetic order. Each cell's atoms are relaxed on a coarse k-mesh, and r²SCAN's change of stress on a fine one corrects for that, except in a magnetic or correlated insulator, or where a strain nearly closes r²SCAN's gap. The moduli are Hill's means at 0 K. The DFT code relaxes the crystal and each strained cell's atoms, and gives the stresses. Our own scripts combine them and fit the constants."}, "notes": ["The DFT code strained the relaxed crystal in r²SCAN0. Its stresses are corrected for a coarse k-mesh by runs of r²SCAN."], "values": {"bulk_modulus_in_GPa": 16, "shear_modulus_in_GPa": 9, "Young's_modulus_in_GPa": 24}, "structure": {"cell": {"a": 4.31}, "sites": [["Cs", "1a", 0, 0, 0], ["Br", "1b", 0.5, 0.5, 0.5]], "relaxed_in": "r²SCAN0", "starting_structure": "a measured one from the Crystallography Open Database"}, "notes_on_the_results": {"notes": ["Elastic constants in GPa (atoms relaxed under strains of about 1%): C₁₁ = 31.3, C₁₂ = 8.0, C₄₄ = 8.3.", "A polycrystal, by Hill's mean: bulk modulus 15.8 GPa, shear modulus 9.5 GPa, Young's modulus 23.7 GPa, Poisson's ratio 0.25.", "Held at the hybrid's lattice and not its own, and with its atoms relaxed, r²SCAN gives a bulk modulus of 16.2 GPa and a shear modulus of 9.6 GPa."]}, "run_times": {"this_calculation": ["r²SCAN relaxation in a fixed cell for the elastic constants, 3 runs (2 atoms, 256 k-points, 1 step): 2 to 3 s each on 4 vCPUs (AMD EPYC), summing to 7 s.", "r²SCAN0 relaxation in a fixed cell for the elastic constants, 2 runs (2 atoms, 54 k-points, 1 step): 8 s each on 16 vCPUs (AMD EPYC).", "r²SCAN single point for the elastic constants, 4 runs (2 atoms): from 1 s (54 k-points) to 2 s (256 k-points) on 4 vCPUs (AMD EPYC), summing to 6 s.", "Together these used 5.1 vCPU-minutes."]}}